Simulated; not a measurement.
{"formula": "LaTiVO6", "space_group": "P3", "property": "spontaneous polarisation and its reversal", "method": {"name": "r²SCAN, by the Berry phase along a path from a relaxed non-polar structure, at 0 K", "program": "The DFT code, with our own scripts for that structure, the path, the branch and the barrier", "known_error": "In our tests on 22 ferroelectric phases, the polarisation at 0 K was typically 28% from the one measured at finite temperature and usually too high, by half or more in all five with barriers under 5 meV per atom. At worst it was 6.6 times the measured one in SrBi₂Ta₂O₉ and 3.5 times in Sn₂P₂S₆, or 1.9 and 2.3 times other published values, which we took up only after seeing those misses. No measurement tests the barrier or the field."}, "notes": ["The polarisation is the change from the reference, a non-polar structure halfway to the reversed crystal, on the one branch that the Berry phase follows over 5 points of a path from there to the crystal, which are interpolated and not relaxed. It is the charge that this route carries, and one that moves other atoms, or turns whole molecules, can give another size or the opposite sign.", "The reference was relaxed with its symmetry held, and is given with its own axes, origin and order of sites.", "The shifts of the crystal's sites run from the reference to the crystal, and are measured from the mean of the O atoms.", "The reference is the top of the path. Another route could be easier.", "The ideal field comes from the path's steepest slope of the energy against the polarisation, with the whole crystal turning over at once. Real crystals switch at far lower fields, by moving the walls between domains, if they don't break down first.", "Of four far references that were found, DFT was given only the two that a learned potential, PET-OMat, chose after relaxing each itself. No value here is the potential's.", "References were sought only in the crystal's primitive cell. An antipolar order that needs a larger cell wasn't tried, and could lie far lower, even below the crystal.", "The remaining notes are on the crystal's structure and ground state.", "In our tests on thirteen oxides of pentavalent V, the gap in r²SCAN was from 13% narrower than the measured one to 30% wider, and more often wider."], "caution": "Some of these results are doubtful; see the notes after them.", "structure": {"cell": {"a": 5.074, "c": 5.185}, "sites": [["La", "1a", 0, 0, 0], ["Ti", "1b", "1/3", "2/3", 0.4402], ["V", "1c", "2/3", "1/3", 0.5307], ["O", "3d", 0.3833, 0.0112, 0.6907], ["O", "3d", 0.3832, 0.3724, 0.2756]], "relaxed_in": "r²SCAN", "starting_structure": "a calculated one from the Alexandria database"}, "values": {"spontaneous_polarisation_μC_per_cm2": 13.8, "switching_barrier_upper_bound_meV_per_atom": 18.3, "polar_well_depth_upper_bound_meV_per_atom": 18.3, "ideal_switching_field_upper_bound_MV_per_cm": 25.5, "its_components_along_the_axes_μC_per_cm2": {"c": 13.8}, "quanta_between_branches_μC_per_cm2": {"c": 71.9}, "shifts_along_the_polarisation_Å": {"La": 0.09, "Ti": -0.22, "V": 0.25, "O1": 0.0, "O2": 0.0}, "reference_band_gap_eV": 2.37, "reference_energy_above_the_crystal_meV_per_atom": 18.3, "reference_structure": {"space_group": "P312", "cell": {"a": 5.053, "c": 5.165}, "sites": [["La", "1a", 0, 0, 0], ["Ti", "1d", "1/3", "2/3", 0.5], ["V", "1f", "2/3", "1/3", 0.5], ["O", "6l", 0.3852, 0.011, 0.7069]]}}, "ground_state": {"method": "r²SCAN", "program": "dft", "energy_above_hull_meV_per_atom": 94, "magnetic_order": "none"}, "notes_on_the_results": {"notes": ["The path has a gap at every point that was calculated.", "The search went on to far references, which take a large shear, or a shift of over 1.2 Å for some atom or 0.56 Å as a root mean square. Their paths' values are printed only for comparison, since a real crystal may well not switch by so long a route.", "A far one, in space group P-6, lies 554 meV per atom above the crystal. Its unrelaxed path's barrier is 554 meV per atom, and it carries 58.0 μC/cm².", "A far one, in space group C2/m, lies 331 meV per atom above the crystal. Its unrelaxed path's barrier is 585 meV per atom, and it carries 13.8 μC/cm²."]}, "run_times": {"this_property": ["r²SCAN relaxation, 3 runs (9 atoms): from 8 s (96 k-points, 2 steps) to 23 s (5×5×5 k-mesh, 9 steps) on 4 vCPUs (Intel Xeon), summing to 50 s.", "r²SCAN relaxation, 3 runs (9 atoms): from 10 s (80 k-points, 6 steps) to 17 s (120 k-points, 13 steps) on 16 vCPUs (Intel Xeon), summing to 38 s.", "r²SCAN single point, 2 runs (9 atoms): 18 s (441 k-points) and 20 s (448 k-points) on 4 vCPUs (Intel Xeon).", "r²SCAN single point with band energies, 6 runs (9 atoms): from 7 s (96 k-points, bands at 15 k-points) to 21 s (96 k-points, bands at 82 k-points) on 4 vCPUs (Intel Xeon), summing to 71 s.", "r²SCAN single point with band energies (9 atoms, 80 k-points, bands at 278 k-points): 11 s on 16 vCPUs (Intel Xeon).", "r²SCAN single point with Berry-phase polarisation, 16 runs (9 atoms): from 11 s (7×7×7 k-mesh) to 47 s (9×9×9 k-mesh) on 4 vCPUs (Intel Xeon), summing to 5.0 min.", "r²SCAN single point with Berry-phase polarisation, 9 runs (9 atoms, 9×9×9 k-mesh): 16 to 59 s each on 16 vCPUs, summing to 4.9 min.", "The learned potential PET-OMat, screening of polarisation-switching paths (9 atoms, 4 paths): 19 s on 4 vCPUs (AMD EPYC).", "Together these used 2.1 vCPU-hours."]}}